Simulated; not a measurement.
{"reaction": "ScCl2(OH) → ScCl2 + OH", "what": "Loss of OH from dichloro(hydroxo)scandium as a radical, in the gas", "ligands": {"OH": "hydroxo"}, "about": "Each species is calculated as one uncharged molecule in vacuum, in its lowest form found, whatever its form in a real solid, liquid or vapour. Molecules are chosen to fill series, and some have never been made.", "series": ["Loss of OH from MCl2(OH) as a radical, in the gas", "Loss of X from ScCl2X as a radical, in the gas", "Loss of OH from Sc(OH)Z2 as a radical, in the gas"], "method": {"program": "The DFT code, in Gaussian basis sets, with all electrons and scalar relativity (X2C).", "structures": "Shapes, conformers and spins were searched with the learned potential OrbMol-v2. The lowest few of each spin were then relaxed in PBE0-D3(BJ), which also gave the harmonic vibrations. That used x2c-TZVPPall on C and H, and the energies' basis on other atoms.", "energies": "Single points on those structures, each with a search for lower electronic states, in x2c-TZVPPall (quadruple zeta from K on) with added diffuse functions, and with no counterpoise correction. Open shells are unrestricted, and so is a singlet where that lowers it. Each species has the spin that is lowest in ωB97M-V, which is the main method. ωB97M(2) is a double hybrid. Its second-order term can fail badly for a partly filled d shell, above all in the first row.", "CCSD(T)": "On restricted Hartree–Fock orbitals, in x2c-TZVPPall, plus MP2's change on going to x2c-QZVPPall with added diffuse functions. Hf to Hg instead have cc-pwCVTZ-PP and cc-pwCVQZ-PP, with core potentials. The valence is correlated, with any shells just under it, and the rest is frozen. It isn't extrapolated to a complete basis.", "thermal_terms": "An ideal gas at 1 bar, of rigid rotors with PBE0-D3(BJ)'s unscaled harmonic vibrations. The entropy of modes under about 100 cm⁻¹ is damped by Grimme's formula. Only one conformer counts, so entropies and free energies of floppy molecules are rough. All the methods share these terms, and the spin–orbit shift.", "charges_and_bond_orders": "Intrinsic charges and spin populations come from the DFT code's own form of intrinsic atomic orbitals, and bond orders are Wiberg–Mayer indices in similar orbitals.", "spin_orbit_coupling": "Only degenerate radicals' first-order lowering is counted, from their PBE0 orbitals, or for a free atom from the DFT code's built-in PBE atom."}, "check_against_measurements": "This reaction counts as unchecked, as the check had too few cases like it. On 30 measured transition metals' bond enthalpies (nearly all to F, Cl or methyl, and none of them to Zr or Hf), ωB97M-V is off by a mean of 18 kJ/mol (4.8%), and passes the marks that were set beforehand.", "check_of_the_search": "Of 139 random reactions that were searched again, with 2.5 times the effort and other random starts, 0 of 263 species and 2 of 32 saddles came out over 4 kJ/mol lower. The largest fall in a barrier was 41 kJ/mol (13%). The reaction enthalpies moved by a mean of 0.1 kJ/mol (0.04%). That leaves out 1 whose repeat hadn't ended.", "products_less_reactants": {"enthalpy_at_298_K_kJ_per_mol": {"ωB97M-V": 527.5, "PBE0-D3(BJ)": 519.4, "r²SCAN-D4": 527.2, "ωB97M(2)": 536.7, "CCSD(T)": 544.5}, "agreement": "The 5 values agree on its sign. They span 25 kJ/mol, or 5% of ωB97M-V's.", "its_parts_kJ_per_mol": {"ωB97M-V electronic energy": 536.3, "spin–orbit shift": -0.8, "PBE0-D3(BJ) zero-point energy": -11.0, "heating to 298 K": 3.1}, "PBE0-D3(BJ)_entropy_at_298_K_J_per_mol_K": 140, "ωB97M-V_Gibbs_energy_at_1_bar_kJ_per_mol": {"298 K": 486, "500 K": 457, "700 K": 429}, "D3(BJ)_dispersion's_part_of_PBE0's_value_kJ_per_mol": 3.6}, "the_broken_bond_in_PBE0-D3(BJ)": {"ligand": "OH", "distances_Å": {"Sc–O": 1.825}, "bond_order": 1.05, "relaxed_force_constant_N_per_m": 413, "ligand's_intrinsic_charge_e": -0.4, "ligand's_Bader_charge_e": -0.65, "electronic_energy_to_part_the_unrelaxed_fragments_kJ_per_mol": 532, "their_relaxation_afterwards_kJ_per_mol": {"the rest": -3, "the ligand": -1}}, "ceilings_on_the_rate": {"method": "A rough ceiling, as no path was searched: the equilibrium constant, times the rate at which the two products would rejoin if every collision of hard spheres 5 Å across did so, and at most kT/h. A barrier to rejoining, a change of spin or the need to line up makes the real rate lower, perhaps by powers of ten. It's the forward rate alone, in the high-pressure limit, so a small molecule at a reactor's pressure can be far slower, and a surface far faster. The rates aren't checked against measurements, and an error of 10 kJ/mol changes one 8-fold at 300 °C. The methods share their entropies, whose error can be tenfold too, and isn't in the spread.", "200 °C": {"log10_of_the_rate_per_s": {"ωB97M-V": -40.9, "PBE0-D3(BJ)": -40.0, "r²SCAN-D4": -40.8, "ωB97M(2)": -41.9, "CCSD(T)": -42.7}, "spread_across_methods_in_powers_of_ten": 2.8, "in_ωB97M-V": {"set_by": "the products' parting", "ΔH_kJ_per_mol": 527, "log10_of_the_prefactor_of_exp(−ΔH/RT)_per_s": 17.3}}, "300 °C": {"log10_of_the_rate_per_s": {"ωB97M-V": -30.7, "PBE0-D3(BJ)": -30.0, "r²SCAN-D4": -30.7, "ωB97M(2)": -31.6, "CCSD(T)": -32.3}, "spread_across_methods_in_powers_of_ten": 2.3, "in_ωB97M-V": {"set_by": "the products' parting", "ΔH_kJ_per_mol": 526, "log10_of_the_prefactor_of_exp(−ΔH/RT)_per_s": 17.2}}, "400 °C": {"log10_of_the_rate_per_s": {"ωB97M-V": -23.6, "PBE0-D3(BJ)": -23.0, "r²SCAN-D4": -23.6, "ωB97M(2)": -24.4, "CCSD(T)": -25.0}, "spread_across_methods_in_powers_of_ten": 1.9, "in_ωB97M-V": {"set_by": "the products' parting", "ΔH_kJ_per_mol": 525, "log10_of_the_prefactor_of_exp(−ΔH/RT)_per_s": 17.1}}}, "species": [{"species": "ScCl2(OH)", "name": "dichloro(hydroxo)scandium", "formula": "HCl2OSc", "spin": "singlet", "starts_relaxed": {"by the learned potential": 24, "by DFT, until clearly higher": 3}, "in_PBE0-D3(BJ)": {"bonds_to_the_centre": [{"ligand": "Cl", "count": 2, "distances_Å": {"Sc–Cl": 2.296}, "bond_order": 0.86, "relaxed_force_constant_N_per_m": 204, "ligand's_intrinsic_charge_e": -0.49}, {"ligand": "OH", "count": 1, "distances_Å": {"Sc–O": 1.825}, "bond_order": 1.05, "relaxed_force_constant_N_per_m": 413, "ligand's_intrinsic_charge_e": -0.4}], "angles_degrees": {"Cl–Sc–Cl": [121], "Cl–Sc–O": [119]}, "centre's_charge_e": {"intrinsic": 1.38, "Bader": 2.06}, "dipole_moment_D": 3.02, "highest_filled_level_eV": -8.86, "orbital_gap_eV": 6.26, "zero_point_energy_kJ_per_mol": 38.8, "entropy_at_298_K_J_per_mol_K": 343, "strongest_harmonic_infrared_bands_[cm⁻¹,km/mol]": [[181, 157], [383, 163], [468, 199], [770, 255], [4002, 268]], "atoms_Å": "Sc 0.000 0.000 0.000; Cl 0.228 -2.278 0.179; Cl -0.324 1.015 -2.034; O 0.078 1.028 1.507; H 0.118 1.565 2.292"}}, {"species": "ScCl2", "name": "scandium dichloride", "formula": "Cl2Sc", "spin": "doublet", "⟨S²⟩_in_ωB97M-V": 0.751, "starts_relaxed": {"by the learned potential": 8, "by DFT, until clearly higher": 3}, "in_PBE0-D3(BJ)": {"bonds_to_the_centre": [{"ligand": "Cl", "count": 2, "distances_Å": {"Sc–Cl": 2.284}, "bond_order": 0.89, "relaxed_force_constant_N_per_m": 189, "ligand's_intrinsic_charge_e": -0.49}], "angles_degrees": {"Cl–Sc–Cl": [135]}, "centre's_charge_e": {"intrinsic": 0.98, "Bader": 1.46}, "centre's_intrinsic_spin_population": 1.03, "dipole_moment_D": 3.52, "highest_filled_level_eV": -5.46, "orbital_gap_eV": 2.85, "zero_point_energy_kJ_per_mol": 5.2, "entropy_at_298_K_J_per_mol_K": 300, "strongest_harmonic_infrared_bands_[cm⁻¹,km/mol]": [[350, 75], [462, 177]], "atoms_Å": "Sc 0.000 0.000 0.000; Cl 2.242 -0.283 -0.335; Cl -1.872 -0.150 -1.300"}}, {"species": "OH", "name": "hydroxyl radical", "formula": "HO", "smiles": "[OH]", "spin": "doublet", "⟨S²⟩_in_ωB97M-V": 0.753}], "run_times": ["search over shapes, conformers and spins, with the learned potential OrbMol-v2, 3 runs (2 to 5 atoms): 13 to 40 s each on 4 vCPUs (AMD EPYC, Intel Xeon).", "PBE0-D3(BJ) relaxations and vibrations, in the DFT code, 3 runs (2 to 5 atoms): 5 to 293 s each on 4 vCPUs (AMD EPYC).", "single points in four functionals, with PBE0's charges and bond orders, in the DFT code, 3 runs (2 to 5 atoms): 8 to 111 s each on 4 vCPUs (AMD EPYC).", "CCSD(T) in a triple-zeta basis, and MP2 in a quadruple-zeta one, in the DFT code (5 atoms): 25 s on 8 vCPUs (AMD EPYC).", "CCSD(T) in a triple-zeta basis, and MP2 in a quadruple-zeta one, in the DFT code, 2 runs (2 to 3 atoms): 3 to 61 s each on 4 vCPUs (AMD EPYC).", "PBE0-D3(BJ) single points of the two unrelaxed fragments, in the DFT code (3 atoms): 11 s on 4 vCPUs (AMD EPYC)."]}